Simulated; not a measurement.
{"formula": "Sr3YFeO6", "space_group": "R-3c", "property": "relaxed structure and formation energy", "method": {"name": "r²SCAN+U (U = 2.5 eV on Fe)", "program": "dft", "known_error": "On oxides and halides with a U in our tests, it missed measured formation enthalpies by 0.03 eV per atom and volumes by 1% on average. Its competing phases and elements may have used any of our builds. Put on one zero, their energies agreed within 0.13 meV per atom in nine of ten, but about one magnetic run in fifty ended in another state."}, "notes": ["A learned potential took the relaxation's first steps, and DFT finished it. No distortion of lower symmetry was looked for, except any that an order of spins or orbitals brings, so the crystal may be unstable against one.", "The hull is built from a list of measured and predicted phases of these elements, in the same method. Most of those were relaxed by a learned potential and then loosely by DFT, which in a few left the potential's cell as it was.", "The energies of the metals with a U, and of O₂, F₂ and Cl₂, each have a shift that is fitted to measured formation enthalpies.", "The formation energy is relative to fcc Sr (ferromagnetic in r²SCAN, unlike the real metal; the moments lower that metal by about 8 meV per Sr atom), hcp Y (ferromagnetic in r²SCAN, unlike the real metal; the moments lower that metal by about 40 meV per Y atom), Fe's fitted energy and O₂'s fitted energy.", "Our list of phases has no other structure of this formula, so none was compared.", "Its gap is called direct or indirect in the zone of the magnetic cell, which is twice as large as the crystal's primitive cell and folds its bands.", "In our tests on oxides, the gap in r²SCAN with a U missed measured ones by 0.5 eV on average, and was about as often too wide as too narrow.", "r²SCAN+U can choose the wrong magnetic order, or give one to a crystal that really has none."], "values": {"formation_energy_eV_per_atom": -2.983, "energy_above_hull_meV_per_atom": 27, "band_gap_eV": 2.42, "gap_is_direct": true, "least_direct_gap_eV": 2.42, "density_g_per_cm3": 5.3, "volume_Å3_per_atom": 14.34, "magnetic_order": "antiferromagnetic", "kind_of_order_is_decided_in_this_method": true, "net_moment_μB_per_formula_unit": 0.0, "dimensions_of_bonding": 3, "is_polar": false, "nearest_neighbours_Å": {"Fe–O": 2.06, "Y–O": 2.27, "Sr–O": 2.53}, "neighbours": {"Sr": "8 O at 2.53 to 2.75 Å", "Fe": "6 O at 2.06 Å [FeO₆ octahedron, angles 86 to 94°]", "Y": "6 O at 2.27 Å [YO₆ trigonal prism]", "O": "1 Fe at 2.06 Å, 1 Y at 2.27 Å and 4 Sr at 2.53 to 2.75 Å"}, "shortest_distances_of_other_pairs_Å": {"Fe–Y": 2.84, "Sr–Fe": 3.26, "Sr–Y": 3.59, "Sr–Sr": 3.65}, "lowest_mixture_of_other_formulas": [{"formula": "Sr3Fe2O6", "space_group": "I4/mmm", "share_of_atoms": 0.5, "formation_energy_eV_per_atom": -2.55, "structure_is_from": "the Materials Project"}, {"formula": "SrY2O4", "space_group": "Pnma", "share_of_atoms": 0.318, "formation_energy_eV_per_atom": -3.711, "structure_is_from": "the Materials Project"}, {"formula": "SrO", "space_group": "Fm-3m", "share_of_atoms": 0.182, "formation_energy_eV_per_atom": -3.05, "structure_is_from": "the Materials Project"}], "energy_above_that_mixture_meV_per_atom": 27}, "structure": {"cell": {"a": 9.804, "c": 11.37}, "sites": [["Sr", "18e", 0.3664, 0, 0.25], ["Fe", "6b", 0, 0, 0], ["Y", "6a", 0, 0, 0.25], ["O", "36f", 0.021, 0.176, 0.3889]], "relaxed_in": "r²SCAN+U (U = 2.5 eV on Fe)", "before_relaxation": {"source": "a guess, made by putting other elements into a known structure and scaling its cell", "space_group": "R-3c", "cell": {"a": 9.788, "c": 10.985}, "sites": [["Sr", "18e", 0.3709, 0, 0.25], ["Fe", "6b", 0, 0, 0], ["Y", "6a", 0, 0, 0.25], ["O", "36f", 0.022, 0.1724, 0.3828]]}}, "notes_on_the_results": {"notes": ["Through its 8 O, Sr shares faces with 4 Sr and 2 Fe, edges with 4 Sr and 3 Y, and corners with 4 Sr, 2 Fe and 2 Y. Through its 6 O, Fe shares faces with 6 Sr and 2 Y, and corners with 6 Sr. Through its 6 O, Y shares faces with 2 Fe, edges with 9 Sr, and corners with 6 Sr.", "Occupations of the d shells' natural orbitals, out of 1 for each spin, with U = 2.5 eV on Fe: Fe, majority 1.00 × 2, 0.99 × 3 and minority 0.28 × 2, 0.11, 0.09 × 2."]}, "run_times": {"relaxation_and_ground_state": ["The learned potential PET-OMat, first guess at the structure, which DFT may not use (22 atoms): 11 s on 4 vCPUs (Intel Xeon).", "r²SCAN+U single point, 3 runs (22 atoms, 32 k-points, spin-polarised): from 15 s (light settings) to 20 s on 4 vCPUs (AMD EPYC), summing to 51 s.", "r²SCAN+U single point, 7 runs (spin-polarised): from 14 s (44 atoms, 16 k-points, light settings) to 52 s (44 atoms, 64 k-points) on 16 vCPUs (AMD EPYC), summing to 3.1 min.", "r²SCAN+U relaxation (22 atoms, 32 k-points, spin-polarised, 5 steps): 12 s on 16 vCPUs (AMD EPYC).", "r²SCAN+U single point, 2 runs (22 atoms, 32 k-points): 10 s (light settings) and 3.9 min (spin-polarised) on 4 vCPUs (AMD EPYC).", "r²SCAN+U single point with band energies, 2 runs (44 atoms, 4×4×4 k-mesh, spin-polarised): 95 s (bands at 25 k-points) and 1.7 min (bands at 27 k-points) on 16 vCPUs (AMD EPYC).", "Together these used 2.1 vCPU-hours."]}}